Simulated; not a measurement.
{"formula": "Ba6Rh2P", "space_group": "C2/m", "property": "electric field gradients and quadrupole couplings", "method": {"name": "r²SCAN+rVV10", "program": "dft", "known_error": "In our tests on 74 crystals, none a known magnet or with a U, 83 quadrupole couplings lay typically 10% from the measured ones, but small ones can be far off, and in four salts with nearly degenerate d orbitals Fe's Mössbauer splittings were mostly 1.6 to 3 times too large."}, "notes": ["The gradients are for atoms at rest. Vzz is the tensor's principal value of largest size. A coupling is the size of eQVzz/h, for the isotope's tabulated quadrupole moment Q (Stone, IAEA, INDC(NDS)-0833, 2021). A site's number counts its element's sites in the structure's order.", "The gradients are those of the magnetic state, whose order, uneven filling of the orbitals or slight distortion can give a site a gradient or an asymmetry that the structure's symmetry forbids. Where it makes a site's atoms differ, the largest is given. An NQR line leaves out the hyperfine field of that order, which would split it."], "caution": "Some of these results are doubtful; see the notes after them.", "values": {"sites": {"Ba1": {"Vzz_1e21_V_per_m2": -6.07, "asymmetry": 0.19, "Vzz_axis": "towards a neighbouring P", "isotope": "137Ba", "quadrupole_coupling_size_MHz": 34.6, "highest_NQR_line_MHz": 17.4}, "Ba2": {"Vzz_1e21_V_per_m2": -5.72, "asymmetry": 0.45, "Vzz_axis": "towards a neighbouring P", "isotope": "137Ba", "quadrupole_coupling_size_MHz": 32.6, "highest_NQR_line_MHz": 16.9}, "Ba3": {"Vzz_1e21_V_per_m2": 6.52, "asymmetry": 0.32, "Vzz_axis": "at 22° to its shortest bond (to Rh)", "isotope": "137Ba", "quadrupole_coupling_size_MHz": 37.2, "highest_NQR_line_MHz": 18.9}, "Rh": {"Vzz_1e21_V_per_m2": -6.8, "asymmetry": 0.63}, "P": {"Vzz_1e21_V_per_m2": -0.6, "asymmetry": 0.3}}}, "structure": {"cell": {"a": 17.209, "b": 5.269, "c": 7.666, "beta": 110.77}, "sites": [["Ba", "4i", 0.1686, 0, -0.125], ["Ba", "4i", 0.1688, 0, 0.377], ["Ba", "4i", 0.4998, 0, 0.7449], ["Rh", "4i", 0.335, 0, 0.3404], ["P", "2a", 0, 0, 0]], "relaxed_in": "r²SCAN+rVV10", "starting_structure": "a calculated one from the Alexandria database"}, "ground_state": {"method": "r²SCAN+rVV10", "program": "dft", "energy_above_hull_meV_per_atom": 31, "magnetic_order": "ferromagnetic", "kind_of_order_is_decided_in_this_method": false}, "notes_on_the_results": {"notes": ["At Ba1, a coarser mesh of k-points changes the gradient by 8%.", "At Ba2, a coarser mesh of k-points changes the gradient by 10%.", "At Ba3, a coarser mesh of k-points changes the gradient by 6%.", "At Rh and P, a coarser mesh of k-points may change the gradient by up to a quarter, or by 0.04 × 10²¹ V/m² where it is small.", "The remaining notes are on the crystal's structure and ground state.", "The crystal's relaxation moved far from the starting structure.", "The crystal's strongest bonds, judged by their lengths, formed layers before its relaxation, and now form a three-dimensional network.", "The magnetic order is undecided, since a rougher run with opposed spins, which are slight within the atomic spheres, ended near or below parallel spins and wasn't followed up. DFT often gives a metal weak moments that the real one lacks, so this one's may not be real."]}, "run_times": {"this_property": ["r²SCAN+rVV10 single point with electric field gradients, 2 runs (9 atoms, spin-polarised): 21 min (576 k-points) and 24 min (1,280 k-points) on 16 vCPUs (Intel Xeon)."]}}